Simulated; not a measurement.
{"formula": "Zr4CSb2As", "space_group": "P-3m1", "property": "orbital make-up of the electronic states", "method": {"name": "r²SCAN, with Löwdin's projections of the states", "program": "our DFT code", "known_error": "In our tests on 61 crystals, our DFT code and VASP agreed within 0.05 eV on a centre and 1 point on a share nine times in ten, but another choice of orbitals often changes a share by 10 to 60% of itself, and typically moves a centre by 0.1 eV, or by 0.3 for an early metal's d and 0.7 for a metal's p."}, "notes": ["Our DFT code projects the states on free atoms' orbitals, made orthogonal by Löwdin's method, and our own script averages over energy, so counts and shares are approximate.", "A shell's centre is the mean energy of the middle 80% of its filled states, over all its element's atoms, and its marks are the means around their 10% and 90% points. Its count includes its share of the bonds, so a formally empty shell has one too.", "Energies are from the Fermi level, and states are counted down to −17 eV. A shell may have gaps between its marks, so its centre is a mean and needn't be a level. Weight in a distant band can pull a mark far out, and the centre too.", "Densities of states are of both spins, and are converged to about 5%, except beside narrow peaks and in dips. Those at the Fermi level are averaged over about 0.1 eV, so beside a steep edge they take in its tail.", "The rest of the states lies in shells that aren't named, such as most elements' outer s, or in no orbital, as between the atoms. Most metals' empty p shells aren't projected on, so their neighbours' counts and shares take in part of that weight.", "These states are calculated without spin–orbit coupling, which would split Sb 5p."], "values": {"filled_shells": {"Zr 4d": {"electrons_per_atom": 3.1, "centre_eV": null, "lower_mark_eV": null, "upper_mark_eV": -0.4}, "C 2p": {"electrons_per_atom": 3.3, "centre_eV": -2.79, "lower_mark_eV": -4.1, "upper_mark_eV": -1.9}, "Sb 5s": {"electrons_per_atom": 1.5, "centre_eV": -9.57, "lower_mark_eV": -10.6, "upper_mark_eV": -7.3}, "Sb 5p": {"electrons_per_atom": 3.6, "centre_eV": -2.84, "lower_mark_eV": -4.8, "upper_mark_eV": -0.7}, "As 4s": {"electrons_per_atom": 1.5, "centre_eV": -11.98, "lower_mark_eV": -12.6, "upper_mark_eV": -10.6}, "As 4p": {"electrons_per_atom": 3.7, "centre_eV": -4.05, "lower_mark_eV": -5.4, "upper_mark_eV": -2.7}}, "states_at_the_fermi_level_per_eV_per_atom": 0.49, "mean_states_per_eV_per_atom_in_ranges_from_the_fermi_level": {"−1.5 to 0 eV": 0.46, "−0.3 to 0 eV": 0.62, "0 to 0.3 eV": 0.33, "0 to 1.5 eV": 0.41}, "shares_at_the_fermi_level_percent": {"Zr 4d": 77, "Sb 5p": 13, "As 4p": 3, "C 2p": 2, "Sb 5s": 1, "the rest": 4}, "states_at_the_fermi_level_per_eV_per_atom_of_its_element": {"Zr 4d": 0.75, "C 2p": 0.098, "Sb 5s": 0.015, "Sb 5p": 0.26, "As 4s": 0.004, "As 4p": 0.1}}, "structure": {"cell": {"a": 3.695, "c": 13.662}, "sites": [["Zr", "2d", "1/3", "2/3", 0.0861], ["Zr", "2d", "1/3", "2/3", 0.3851], ["C", "1a", 0, 0, 0], ["Sb", "2d", "1/3", "2/3", 0.761], ["As", "1b", 0, 0, 0.5]], "relaxed_in": "r²SCAN", "starting_structure": "a calculated one from the Open Quantum Materials Database"}, "ground_state": {"method": "r²SCAN", "program": "our DFT code", "energy_above_hull_meV_per_atom": 96, "magnetic_order": "none"}, "notes_on_the_results": {"notes": ["Part of Zr 4d lies far down, among the s bands, which pull its lower mark down to −7.2 eV, and can pull its centre too, which comes out at −2.57 eV, so neither is given as a value.", "Within 1.5 eV of the Fermi level the density of states, per eV and atom and averaged over about 0.1 eV, is highest (0.89) at +1.05 eV. It stays above half of that from +0.88 to +1.28 eV. Within 1.5 eV of the Fermi level it is lowest (0.16) at +0.35 eV."]}, "run_times": {"this_property": ["Our DFT code, r²SCAN single point with density of states (8 atoms, 363 k-points, 2,205-point k-mesh for the density of states): 8 s on 16 vCPUs (AMD EPYC)."]}}